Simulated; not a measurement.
{"material": "amorphous As₅₀Ge₂₀Se₃₀", "nominal_atomic_percent": {"As": 50.0, "Ge": 20.0, "Se": 30.0}, "how_its_cells_were_made": "A learned potential (a NEP) cooled 6 melts of about 100 atoms (starting temperature 1200 K) at 0.7 K/ps, under 0.3 GPa, and another, PET-MAD, annealed them. VASP, in r²SCAN+rVV10 without spin, then relaxed each glass's atoms and volume at 0 K. The melts were cooled under a load, which was chosen to bring six trial glasses near their measured densities. So fast a quench leaves more disorder than a real glass has, and the composition may really crystallise or unmix.", "cell": "Number 1 of 6. One cell's values scatter about the glass's.", "atoms_in_the_cell": {"As": 50, "Ge": 20, "Se": 30}, "structure": {"method": "A learned potential's quench, last relaxed in r²SCAN+rVV10 by our DFT code.", "cubic_cell_side_angstrom": 13.859, "positions_angstrom": {"As": [[6.47, 5.21, 7.74], [11.1, 9.96, 0.67], [10.06, 8.52, 10.58], [8.81, 0.59, 7.93], [4.22, 3.73, 2.92], [4.77, 3.11, 10.12], [0.1, 7.74, 0.42], [1.0, 6.18, 3.02], [8.65, 11.75, 2.48], [12.24, 8.72, 12.7], [10.04, 10.84, 6.05], [12.77, 11.84, 0.4], [9.13, 1.42, 12.48], [7.95, 10.89, 7.39], [12.42, 13.44, 10.42], [0.96, 8.74, 7.74], [6.01, 3.26, 13.51], [6.26, 10.1, 5.8], [1.76, 4.47, 4.61], [10.52, 3.41, 12.76], [5.59, 7.24, 3.59], [4.38, 3.84, 7.78], [5.08, 5.18, 4.8], [10.74, 13.26, 5.71], [9.96, 0.0, 10.6], [9.59, 1.06, 4.22], [12.67, 0.4, 8.06], [6.48, 4.05, 1.94], [6.69, 6.48, 1.53], [11.46, 2.23, 1.32], [3.01, 6.32, 5.6], [11.45, 8.28, 8.54], [7.88, 9.21, 9.26], [3.21, 6.01, 8.04], [1.2, 1.16, 1.98], [5.38, 13.83, 3.87], [11.55, 10.73, 8.03], [2.88, 10.09, 8.75], [13.48, 10.44, 6.5], [0.39, 10.72, 2.13], [3.95, 12.61, 5.59], [13.21, 10.84, 12.06], [12.59, 8.72, 2.25], [10.28, 0.22, 0.52], [13.63, 1.9, 0.1], [12.13, 3.67, 10.92], [1.7, 13.69, 5.42], [8.36, 0.31, 2.17], [1.91, 9.37, 0.79], [6.86, 4.57, 10.19]], "Ge": [[0.56, 12.57, 7.33], [2.17, 12.74, 1.31], [6.85, 13.0, 8.25], [8.98, 6.5, 2.33], [13.52, 4.32, 5.78], [2.59, 5.05, 1.47], [0.66, 2.01, 8.32], [7.51, 8.16, 4.87], [12.85, 0.98, 3.11], [6.53, 11.62, 3.79], [6.91, 11.2, 0.77], [1.71, 10.55, 12.5], [13.36, 1.6, 11.46], [7.91, 2.92, 7.62], [4.81, 5.27, 12.65], [10.04, 5.46, 5.82], [4.44, 13.79, 1.48], [7.62, 10.88, 11.04], [8.86, 5.4, 12.79], [0.47, 4.25, 0.26]], "Se": [[1.87, 12.2, 9.27], [12.38, 12.62, 4.01], [3.68, 6.77, 0.24], [2.31, 12.84, 12.72], [13.55, 5.25, 12.07], [8.68, 7.22, 6.75], [2.34, 1.82, 6.62], [13.05, 4.82, 2.23], [6.11, 13.22, 13.7], [5.22, 7.37, 7.86], [3.12, 4.43, 11.26], [9.8, 6.16, 10.57], [9.66, 11.84, 11.87], [12.6, 2.17, 5.26], [3.05, 9.22, 10.99], [12.23, 6.31, 5.47], [6.09, 6.61, 11.19], [7.64, 1.24, 5.69], [6.03, 12.53, 10.42], [10.18, 3.75, 7.45], [7.08, 9.53, 12.92], [5.25, 10.29, 2.22], [1.65, 1.62, 10.43], [9.33, 8.59, 3.4], [13.54, 8.38, 9.74], [0.06, 4.31, 8.15], [4.81, 0.12, 7.4], [9.18, 4.57, 3.82], [10.45, 6.55, 0.49], [3.98, 2.05, 0.24]]}}, "density": {"method": "The volume that VASP's r²SCAN+rVV10 gave after the learned potential's quench.", "known_error": "It was about 4% under the measured density in 32 chalcogenide glasses and films.", "g_per_cm3": 4.72}, "thermal_conductivity": {"method": "Calculated by the harmonic theory of Allen and Feldman, in r²SCAN+rVV10 without spin, by our plane-wave PAW DFT code. That relaxed the cell's atoms again at its volume, to 0.003 eV/Å, and found its force constants by perturbation theory, at 300 eV and Γ. They were interpolated to 4×4×4 wavevectors, with the long-ranged forces of the Born charges. A mode's diffusivity sums its couplings to the others by the heat flux, and we gave that sum's delta function a Gaussian's standard deviation of 0.45 meV, which is four spacings of the lower half of the modes. The modes have Bose–Einstein statistics, and the structure is frozen at every temperature. Anharmonicity, the long free paths of sound waves, any electrons' heat and a film's interfaces are left out.", "known_error": "It usually reads low, and it failed its check on changes. For about 35 chalcogenide glasses and films at room temperature, it gave a median of about 0.75 of the measured value, and 0.6 to 1.15 for eight in ten. Most bulk selenides read about 0.7, as did Ge₂Sb₂Te₅, the best-measured film, while one laboratory's films and two Te-rich glasses mostly read high. It followed the changes among bulk Ge–Ga–Se glasses, but among like tellurides it did worse than assuming none. Other temperatures are unchecked, and many such glasses soften or crystallise below 600 K.", "at_300_k_w_per_m_k": 0.177, "along_x_y_and_z_at_300_k_w_per_m_k": [0.17, 0.15, 0.211], "by_temperature_w_per_m_k": {"100 K": 0.156, "150 K": 0.168, "200 K": 0.173, "250 K": 0.175, "300 K": 0.177, "400 K": 0.178, "500 K": 0.179, "600 K": 0.18}}, "dielectric_response": {"method": "Perturbation theory in r²SCAN+rVV10 by our DFT code, on one shifted k-point, with the ions' part from the harmonic modes at Γ. One soft mode can dominate that part in a cell.", "known_error": "These weren't checked against measurements, and defect levels in a quenched cell's gap can inflate them. In 99 chalcogenide cells the electronic constant was a median 6% above that of a method in VASP, and the static one 9%. In this cell, the program warned that the k-points may be too few for this response.", "electronic_dielectric_constant": 11.7, "static_dielectric_constant": 15.9, "mean_born_charges_e": {"As": 0.12, "Ge": 2.08, "Se": -1.59}}, "run_times": ["r²SCAN+rVV10 relaxation, perturbation theory with a field and Allen–Feldman sums in our DFT code (100 atoms): 883 s on 16 vCPUs (AMD EPYC)."]}